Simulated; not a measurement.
{"step": "cyclo[C(CH2CH3)(SiCl)CHCHCHCH]* → (EtCp)* + SiCl*", "abbreviations": {"EtCp": "ethylcyclopentadienyl, C7H9"}, "face": "NiSi(010)", "about": "Part of a network of reactions for the thermal atomic layer deposition of NiSi on itself. The slab was cut from the crystal at rev-vdW-DF2's lattice (a = 5.156, b = 3.364, c = 5.600 Å), and is 6.7 Å thick, with its lowest 40% of atoms held and Ni and Si outermost. In rev-vdW-DF2 its surface energy is 16% above that of the lowest face that was tried, (111), at chemical potentials midway between those of the film's equilibria with its two neighbouring solids. In rev-vdW-DF2's tests of this slab with Cl, CO and an adatom, a finer k-mesh than the energies' moved an energy of adsorption by up to 0.01 eV (0.9%), a wider cell (where the site was the same) by 0.05 eV (3.9%), and more held layers by 0.03 eV (2.3%), where the percentages are of those energies' mean size. Large adsorbates in the wide cell also shift the top atoms sideways, by up to 0.5 Å, which those tests don't cover. ", "method": "Plane-wave PAW DFT in our DFT code. rev-vdW-DF2 made the structures and vibrations, from starts that learned potentials proposed, and r²SCAN+rVV10, optB88-vdW and RPBE are single points on those structures. optB88-vdW is close kin to rev-vdW-DF2, so their agreement shows little, and RPBE has no dispersion, so it binds large fragments too weakly. A star marks what is adsorbed. Each fragment is alone in its cell on a clean face, where a film that grows is crowded and rough. Energies are electronic, with no zero-point energy unless they say so. The slab is Ni40Si40, with its lowest 32 atoms held, in a cell of 1.16 nm² by 25 Å, with a dipole correction. Its k-mesh is 2×2 shifted for structures and 3×3 shifted for energies, which are extrapolated from a Gaussian smearing of 0.2 eV. Each energy had a search for lower electronic states. rev-vdW-DF2's also tested for a magnet, and the other methods have spin only where it found one. Wavenumbers are with the slab held still, so by the reduced mass the stretch of a bond to one of its atoms is too low, by up to about half where that atom is much the lighter. Reactants and products are each at their lowest found, and apart, from runs that aren't among those timed here. Atoms count as bonded within 1.22 times the sum of their covalent radii plus 0.1 Å, and hollows of different stacking aren't told apart.", "search": "The learned potential PET-MAD began 18 scans and 40 guesses with the bonds half made, and refined the lowest, which it also tried at 24 other places. Another learned potential climbed from 32 copies of the lowest tops. DFT tried 4 of the lowest paths, and a lower one may exist. Moves between sites and conformers are taken to be faster than the step. One calculator jumped between all these structures, which is the likely cause of any warning on its trajectory's energy.", "known_errors": ["Against 15 barriers of small molecules on Ru, Rh, Ir and NiAl, derived from measurements (three are those of functionals that match molecular beams, one of them RPBE), the mean absolute error was 0.41 eV (46% of the mean size) in rev-vdW-DF2, 0.50 (55%) in r²SCAN+rVV10, 0.35 (39%) in optB88-vdW and 0.16 (18%) in RPBE. On average rev-vdW-DF2 put the 7 from the gas 0.56 eV (77%) too low, the 5 splittings on the surface 0.29 eV (31%) too low and the 3 recombinations 0.28 eV (22%) too high. In rev-vdW-DF2, 29 differences between them of over 0.2 eV (0.87 on average) were 58% off, and 86% had the right sign. So rev-vdW-DF2 missed our pass mark (0.2 eV and 25%, with differences under 50% off and 85% right in sign). RPBE met it. Trends between faces are barely tested. No measured case had a halogen, a precursor or a large ligand, or was on Mo or a silicide.", "A random 162 steps were searched again on PET-MAD alone, about three times as hard and from another seed. In rev-vdW-DF2 its top was over 0.1 eV lower (about 14% of a typical barrier) in 24, and that much higher in 11. Only 10 of the lower ones were converged saddles that lead to the products, and those were at most 0.5 eV lower.", "As a test of the program alone, VASP made r²SCAN+rVV10 single points on the same structures for 1099 steps of smaller fragments without spin. Its barriers differed from our DFT code's by a mean 0.004 eV (0.6% of their mean size), and by at most 0.03."], "outcome": "The top is a saddle that was converged on DFT's forces, with a negative curvature along its mode. DFT relaxations from its two sides gave the structures before and after it. Those could stop at 0.05 eV/Å, so either may be a shelf and no true minimum.", "top_above_the_reactants_eV": {"rev-vdW-DF2": 0.72, "r²SCAN+rVV10": 0.87, "optB88-vdW": 0.75, "RPBE": 0.75, "range": "0.15 eV, 19% of their mean size (0.15 eV without RPBE)"}, "reaction_energy_eV": {"rev-vdW-DF2": -0.52, "r²SCAN+rVV10": -0.54, "optB88-vdW": -0.45, "RPBE": -0.61, "range": "0.16 eV, 30% of their mean size (0.09 eV without RPBE)", "signs": "agree"}, "rates": {"about": "By transition-state theory, at kT/h over the highest in free energy of the top and the two sides, with no tunnelling, diffusion or count of equivalent paths. Where two fragments meet, a constant is per site, and is to be multiplied by both coverages. The adsorbate's atoms vibrate harmonically on a rigid slab, with imaginary modes and those under 50 cm⁻¹ raised to that, which understates the entropy of what is loosely bound.", "°C": [200, 300, 400], "forward": {"rev-vdW-DF2_zero_point_change_to_the_top_eV": -0.06, "rev-vdW-DF2_prefactor_over_the_top_at_300_°C_per_s": "9.5e+12", "log10_rate_constant_per_s": {"rev-vdW-DF2": [5.9, 7.2, 8.1], "r²SCAN+rVV10": [4.3, 5.8, 6.9], "optB88-vdW": [5.6, 6.9, 7.8], "RPBE": [5.6, 6.9, 7.9], "range": [1.6, 1.4, 1.2], "range_without_RPBE": [1.6, 1.4, 1.2]}}, "backward": {"rev-vdW-DF2_zero_point_change_to_the_top_eV": -0.04, "rev-vdW-DF2_prefactor_over_the_top_at_300_°C_per_s": "7.1e+12", "log10_rate_constant_per_s": {"rev-vdW-DF2": [0.0, 2.3, 3.9], "r²SCAN+rVV10": [-1.9, 0.7, 2.5], "optB88-vdW": [0.4, 2.6, 4.1], "RPBE": [-1.3, 1.2, 2.9], "range": [2.3, 1.9, 1.6], "range_without_RPBE": [2.3, 1.9, 1.6]}}}, "in_rev-vdW-DF2": {"apart": {"cyclo[C(CH2CH3)(SiCl)CHCHCHCH]*": "Si to 1 Ni and 2 Si; C to 1 Ni; C to 1 Si (×2)", "(EtCp)*": "C to 1 Si (×3); C to 1 Ni (×2)", "SiCl*": "Si to 2 Ni and 2 Si"}, "along_the_path": {"before": {"eV_against_the_top_on_the_structures_mesh": -0.56, "parting_C8–Si9_Å": 2.01, "bonded": "Si to 1 Ni and 1 Si; C to 1 Si (×2); C to 1 Ni (×2)"}, "top": {"eV_against_the_top_on_the_structures_mesh": 0.0, "parting_C8–Si9_Å": 2.84, "bonded": "Si to 1 Ni and 2 Si; C to 1 Si (×2); C to 1 Ni (×2)"}, "after": {"eV_against_the_top_on_the_structures_mesh": -0.14, "parting_C8–Si9_Å": 3.61, "bonded": "Si to 1 Ni and 2 Si; C to 1 Si (×2); C to 2 Ni; C to 1 Ni"}}, "at_the_top": {"bonds_to_the_slab_Å": {"Si9–Ni(s)": [2.31], "Si9–Si(s)": [2.32, 2.6], "C11–Si(s)": [1.96], "C13–Si(s)": [1.94], "C15–Ni(s)": [2.14], "C17–Ni(s)": [2.17]}, "own_bonds_Å": {"C1–C5": 1.53, "C5–C8": 1.51, "Si9–Cl10": 2.15, "C8–C11": 1.49, "C11–C13": 1.55, "C13–C15": 1.53, "C8–C17": 1.44, "C15–C17": 1.45}, "bader_charge_e": -1.25, "bader_charges_e": {"C1": 0.03, "C5": 0.05, "C8": -0.06, "Si9": 0.69, "Cl10": -0.73, "C11": -0.55, "C13": -0.58, "C15": -0.17, "C17": -0.12}, "work_function_eV": {"clean": 5.01, "with_it": 4.34}, "d_band_centre_of_the_bonded_atoms_when_clean_eV": -1.77, "largest_move_of_a_slab_atom_Å": 0.31, "wavenumbers_cm-1": "127i 57 77 84 113 133 158 175 206 225 262 282 315 337 383 433 452 558 607 624 712 742 780 832 859 889 944 968 1009 1019 1027 1038 1045 1103 1163 1183 1217 1234 1254 1316 1338 1369 1405 1434 1446 2847 2892 2937 2962 2968 2974 2996 3019 3072", "structure_Å": "C1 0.00 0.00 4.12; H2 0.21 -0.28 5.16; H3 0.45 -0.77 3.47; H4 0.52 0.95 3.91; C5 -1.50 0.12 3.89; H6 -2.01 -0.82 4.18; H7 -1.90 0.89 4.59; C8 -1.96 0.55 2.52; Si9 -0.91 -1.84 1.40; Cl10 -1.49 -3.12 3.03; C11 -1.30 1.68 1.81; H12 -0.43 2.08 2.36; C13 -2.42 2.73 1.64; H14 -2.40 3.45 2.49; C15 -3.71 1.91 1.72; H16 -4.61 2.39 2.13; C17 -3.37 0.59 2.22; H18 -4.08 -0.04 2.76; Si(s) -0.51 -3.95 -0.05; Si(s) -2.69 -1.30 0.03; Ni(s) 0.93 -2.19 0.05; Si(s) -0.54 1.29 0.04; Si(s) -2.61 3.74 0.00; Ni(s) -4.15 0.47 0.19"}}, "run_times": ["a search for a fragment's poses with the learned potential PET-MAD (98 atoms): 1,211 s on 16 vCPUs (Intel Xeon).", "a search for a step's saddles with the learned potential PET-MAD (98 atoms): 2,637 s on 16 vCPUs (Intel Xeon).", "rev-vdW-DF2 search for a saddle and its ends in our DFT code, with the learned potential PET-MAD choosing the steps, 2 runs (98 atoms): 322 to 1,279 s each on 16 vCPUs (AMD EPYC, Intel Xeon).", "rev-vdW-DF2 relaxation of a slab in our DFT code (80 atoms): 40 s on 16 vCPUs (Intel Xeon).", "rev-vdW-DF2 single point on a slab in our DFT code, with a search for lower electronic states, 3 runs (80 to 98 atoms): 38 to 545 s each on 16 vCPUs (AMD EPYC, Intel Xeon).", "r²SCAN+rVV10 single point on a slab in our DFT code, with a search for lower electronic states, 2 runs (80 to 98 atoms): 243 to 477 s each on 16 vCPUs (Intel Xeon).", "optB88-vdW single point on a slab in our DFT code, with a search for lower electronic states, 2 runs (80 to 98 atoms): 35 to 102 s each on 16 vCPUs (AMD EPYC, Intel Xeon).", "RPBE single point on a slab in our DFT code, with a search for lower electronic states, 2 runs (80 to 98 atoms): 28 to 71 s each on 16 vCPUs (AMD EPYC, Intel Xeon).", "searches for saddles and their ends with a learned potential, and not DFT (98 atoms): 32 s on one shared H100.", "rev-vdW-DF2 force constants of an adsorbate by finite differences in our DFT code, 3 runs (98 atoms): 517 to 1,219 s each on 16 vCPUs (AMD EPYC, Intel Xeon)."]}